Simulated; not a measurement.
{"formula": "AgZn2GaO4", "space_group": "I-42m", "property": "point defect", "of": {"defect": "Li on Zn's site"}, "method": {"name": "HSE06 supercell at one k-point, with the atoms held where r²SCAN left them after a search in PBEsol, and corrected for its size", "program": "VASP 6.6.1, with our DFT code for the band gap and the permittivities, and pydefect 0.10.1 for the correction"}, "notes": ["Charges from +1 to −1 were calculated, in a supercell of 64 atoms whose images lie 9.7 Å apart. There, at one mean-value k-point, away from Γ, VASP relaxed eleven defect structures with PBEsol, and then, with r²SCAN, the best at each charge that the defect held. A relaxation stops, often at its first step in the second functional, once it is predicted to gain under 4 meV more in the first or 8 meV in the second, and that gain is counted. One that runs out of steps may have up to 50 meV left. The size correction (after Kumagai and Oba) uses a static permittivity of 9.4 to 10.9 by axis.", "Each charge's spin was chosen at a k-point that splits degenerate levels, and in PBEsol unless another came close there, so a higher one may be the true one. Only the nearest neighbours are listed, so longer bonds may be left out.", "The remaining notes are on the crystal's structure and ground state.", "r²SCAN puts Cu's and Ag's filled d levels too high, so such a compound's gap is typically 0.8 to 1.5 eV too narrow, and can close."], "caution": "Some of these results are doubtful; see the notes after them.", "structure": {"cell": {"a": 4.84, "c": 8.588}, "sites": [["Ag", "2a", 0, 0, 0], ["Zn", "4d", 0, 0.5, 0.25], ["Ga", "2b", 0, 0, 0.5], ["O", "8i", 0.2091, 0.2091, 0.3637]], "relaxed_in": "r²SCAN", "starting_structure": "a calculated one from the Alexandria database"}, "values": {"host_band_gap_eV": 1.65, "stable_charges": [0, -1], "further_charges_may_be_stable": true, "transition_levels": [{"charges": "0/-1", "above_valence_band_eV": 0.7, "below_conduction_band_eV": 0.95}]}, "ground_state": {"method": "r²SCAN", "program": "our DFT code", "energy_above_hull_meV_per_atom": 79, "magnetic_order": "none"}, "notes_on_the_results": {"notes": ["VASP then ran HSE06 on four of the defect's structures and on the perfect cell, with the atoms held. Those are the states that were stable in r²SCAN or might become so, and the hybrid hasn't tested any other charge. The valence-band top is the perfect cell's highest level, moved by r²SCAN's step from its k-point to the true top, and the gap of 1.6 eV is HSE06's by our DFT code.", "A charge of +1 isn't counted, since its last carriers may belong to the host, and stay near the defect only in so small a cell. But it may be a real state of the defect.", "As the Fermi level rises through the gap, the defect's charge seems to go from +1 to 0, then −1. (+1/0) isn't settled, and came out 0.17 eV above the valence-band top and 1.47 eV below the conduction-band bottom. (0/−1) lies 0.70 eV above the valence-band top and 0.95 eV below the conduction-band bottom.", "Counting from the valence-band top, the study from r²SCAN's energies, in the same gap, has (0/−1) at 1.09 eV.", "At a charge of −1, it has 4 O at 2.00 Å, where Zn had 4 O at 1.99 Å. At a charge of 0, with one unpaired electron and 61% of the atoms' spin on one Ag and one O, it has 4 O at 1.97 to 2.13 Å, where Zn had 4 O at 1.99 Å. At a charge of +1, with two unpaired electrons and 50% of the atoms' spin on two Ag and two O, it has 4 O at 1.99 to 2.06 Å, where Zn had 4 O at 1.99 Å."], "on_the_method": {"known_error": "Only two deep acceptors' levels were checked, which were 0.06 and 0.13 eV deeper than measured."}}, "run_times": {"this_property": ["Our DFT code, r²SCAN single point (8 atoms, 5×5×5 k-mesh): 4 s on 4 vCPUs (AMD EPYC 9R45).", "Our DFT code, HSE06 single point (8 atoms, 6×6×6 k-mesh): 22 s on 16 vCPUs (AMD EPYC).", "Our DFT code, r²SCAN single point with band energies (8 atoms, 6×6×6 k-mesh, bands at 4 k-points): 7 s on 4 vCPUs (AMD EPYC).", "Our DFT code, r²SCAN DFPT Γ-point phonons, permittivity and Born charges with their ground state (8 atoms, 432 k-points, 12×12×12 k-mesh for the density and further k-points of its own for the field's response): 2.1 min on 16 vCPUs (AMD EPYC).", "pydefect, finite-size charge corrections, 18 runs: 2 to 3 s each on 4 vCPUs, summing to 38 s.", "Its runs, timed or not, include those on the perfect crystal, and the semilocal search for the defect's structures."]}}